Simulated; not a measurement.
{"formula": "SrMoF6", "space_group": "R-3", "property": "quasiparticle band gap", "method": {"name": "G₀W₀ from r²SCAN, without phonons or spin–orbit coupling, but for the values that name the coupling", "program": "VASP 6.6.1", "known_error": "We have no test on such magnets, and in our tests on 16 magnetic insulators of 3d metals, G₀W₀ from r²SCAN missed the measured gap, mostly an optical one, by 0.35 eV on average and by 1.1 at worst, and was usually too narrow. Our tests of G₀W₀ on magnets broadened the response by 0.4 eV, and not by 0.1 as here, and didn't use VASP's spectral method."}, "notes": ["The d orbitals of Mo are filled as in the ground state, but neither r²SCAN nor G₀W₀ has a U.", "The least direct gap is taken within one spin.", "Excitations within a partly filled d shell can absorb light far below this gap.", "VASP gives the quasiparticle levels, in the ground state's magnetic order, and our own scripts extrapolate them in k-points and basis and interpolate them between k-points.", "Coordinates of k are in the reciprocal axes of the conventional cell.", "The remaining notes are on the crystal's structure and ground state.", "The gap in r²SCAN+U may be too narrow, but a U on Mo or W can also open a gap in a crystal that is really a metal.", "r²SCAN+U can choose the wrong magnetic order, or give one to a crystal that really has none."], "caution": "Some of these results are doubtful; see the notes after them.", "values": {"band_gap_eV": 3.86, "gap_type": "indirect, but nearly direct", "valence_top_at": "zone-boundary point k = (0, 0, 1.5)", "conduction_bottom_at": "Γ", "least_direct_gap_eV": 3.91, "least_direct_gap_at": "zone-boundary point k = (0.5, 0, 0.5)", "numerical_error_eV": 0.07, "band_gap_with_spin_orbit_eV": 3.78, "band_gap_in_r²SCAN_eV": 0.59, "distance_between_the_two_spins'_valence_tops_eV": 4.4, "distance_between_the_two_spins'_conduction_bottoms_eV": 0.86, "quasiparticle_weight_at_valence_top": 0.74, "quasiparticle_weight_at_conduction_bottom": 0.73}, "structure": {"cell": {"a": 5.499, "c": 15.843}, "sites": [["Sr", "3a", 0, 0, 0], ["Mo", "3b", 0, 0, 0.5], ["F", "18f", 0.043, 0.3871, 0.2415]], "relaxed_in": "r²SCAN+U (U = 2.7 eV on Mo)", "starting_structure": "a guess, made by putting other elements into another crystal's structure, and relaxing or resizing it with learned potentials"}, "ground_state": {"method": "r²SCAN+U", "program": "our DFT code", "energy_above_hull_meV_per_atom": null, "band_gap_eV": 1.92, "magnetic_order": "ferromagnetic", "kind_of_order_is_decided_in_this_method": false}, "notes_on_the_results": {"notes": ["Both edges belong to the majority spin.", "Other k-points, in another valley or along a flat band, lie so near an edge in energy that whether the gap is direct is too close to tell.", "The valence top of the majority spin lies 4.40 eV above the other spin's, and the conduction bottom of the majority spin lies 0.86 eV below the other spin's. The two bottoms lie 1.14 eV apart in r²SCAN+U and 1.01 eV apart in r²SCAN.", "By their charge within the atoms' spheres, the states at the top are 66% Mo d and 21% F p, and those at the bottom 69% Mo d and 14% F p. Those at the other spin's bottom are 71% Mo d and 12% F p. In these runs r²SCAN's own gap is 0.59 eV. The electrons' permittivity ε∞, in the RPA on r²SCAN's orbitals, is 2.1 on the finest mesh. The quasiparticles' weights Z are 0.74 at the top and 0.73 at the bottom.", "Convergence: meshes of 4, 8 and 16 k-points, with the screening and the empty bands cut off at 100 eV, put the two edge states 3.75 eV apart. Extrapolating the mesh changes that by +0.01 eV, and extrapolating the basis by +0.10 eV. These steps are numerical, and only their sum is G₀W₀'s gap. The basis's effect was found on a coarse mesh, with cutoffs of up to 390 eV, and carried to these states by a fit on their orbitals. The gap's numerical error is about ±0.07 eV, mostly from the basis. The error of the conduction bottoms' distance is about ±0.07 eV.", "With spin–orbit coupling and the spins along c, the gap is 3.78 eV and the two spins' conduction bottoms lie 0.91 eV apart. The shifts are those of like states in self-consistent r²SCAN+U, at the edges' k-points and others near them in energy. That run has a U of 4 eV, starts from the collinear filling of the d orbitals, and tries no other.", "The main G₀W₀ runs broaden the response by 0.1 eV, on 512 frequencies, and find the self-energy by VASP's spectral method, with their GW step on an unpatched build. Those for the basis's effect, of which only the differences are used, broaden it by 0.4 eV, on 128, without that method. The numerical error has no term for either broadening, which can leave the gap too wide where the starting gap is narrow.", "The numerical error leaves out that of the integral over frequency in the basis's runs, which is least accurate for empty d levels.", "The remaining notes are on the crystal's structure and ground state.", "The magnetic order is undecided, since the lowest states are too close to rank with confidence.", "The gap depends on the order: in r²SCAN+U and on the same k-points, another state, with opposed spins and no net moment, has a gap that is 0.08 eV wider."]}, "run_times": {"this_property": ["VASP, G₀W₀@r²SCAN quasiparticle energies with ground states in r²SCAN+U and r²SCAN, 4 runs (8 atoms, 352 bands, 100 eV screening cutoff, spin-polarised): from 90 s (4 k-points) to 6.0 min (16 k-points) on 16 vCPUs, summing to 15 min.", "VASP, G₀W₀@r²SCAN quasiparticle energies with ground states in r²SCAN+U and r²SCAN, 2 runs (8 atoms, 4 k-points, spin-polarised): 8.8 min (1,344 bands, 260 eV screening cutoff) and 32 min (2,464 bands, 390 eV screening cutoff) on 32 vCPUs (AMD EPYC).", "VASP, r²SCAN+U band energies with and without spin–orbit coupling, including ground states in r²SCAN+U and r²SCAN (8 atoms, 4 k-points, spin-polarised): 4.6 min on 16 vCPUs (Intel Xeon).", "Together these used 27 vCPU-hours."]}}